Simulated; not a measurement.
{"formula": "Ta2Nb4Ga3C3", "space_group": "C2/c", "property": "orbital make-up of the electronic states", "method": {"name": "r²SCAN, with Löwdin's projections of the states", "program": "our DFT code", "known_error": "In our tests on 61 crystals, our DFT code and VASP agreed within 0.05 eV on a centre and 1 point on a share nine times in ten, but another choice of orbitals often changes a share by 10 to 60% of itself, and typically moves a centre by 0.1 eV, or by 0.3 for an early metal's d and 0.7 for a metal's p."}, "notes": ["Our DFT code projects the states on free atoms' orbitals, made orthogonal by Löwdin's method, and our own script averages over energy, so counts and shares are approximate.", "A shell's centre is the mean energy of the middle 80% of its filled states, over all its element's atoms, and its marks are the means around their 10% and 90% points. Its count includes its share of the bonds, so a formally empty shell has one too.", "Energies are from the Fermi level, and states are counted down to −17 eV. A shell may have gaps between its marks, so its centre is a mean and needn't be a level. Weight in a distant band can pull a mark far out, and the centre too.", "Densities of states are of both spins, and are converged to about 5%, except beside narrow peaks and in dips. Those at the Fermi level are averaged over about 0.1 eV, so beside a steep edge they take in its tail.", "The rest of the states lies in shells that aren't named, such as most elements' outer s, or in no orbital, as between the atoms. Most metals' empty p shells aren't projected on, so their neighbours' counts and shares take in part of that weight.", "These states are calculated without spin–orbit coupling, which would split Ta 5d."], "values": {"filled_shells": {"Ta 5d": {"electrons_per_atom": 3.9, "centre_eV": -3.54, "lower_mark_eV": null, "upper_mark_eV": -0.8}, "Nb 4d": {"electrons_per_atom": 4.1, "centre_eV": -3.35, "lower_mark_eV": null, "upper_mark_eV": -0.7}, "Ga 4s": {"electrons_per_atom": 1.1, "centre_eV": -6.64, "lower_mark_eV": -9.1, "upper_mark_eV": -3.6}, "Ga 4p": {"electrons_per_atom": 2.2, "centre_eV": -3.17, "lower_mark_eV": -7.5, "upper_mark_eV": -1.4}, "C 2p": {"electrons_per_atom": 3.2, "centre_eV": -4.96, "lower_mark_eV": -6.4, "upper_mark_eV": -3.4}}, "states_at_the_fermi_level_per_eV_per_atom": 0.41, "mean_states_per_eV_per_atom_in_ranges_from_the_fermi_level": {"−1.5 to 0 eV": 0.32, "−0.3 to 0 eV": 0.42, "0 to 0.3 eV": 0.35, "0 to 1.5 eV": 0.49}, "shares_at_the_fermi_level_percent": {"Nb 4d": 61, "Ta 5d": 24, "Ga 4p": 8, "C 2p": 4, "the rest": 2}, "states_at_the_fermi_level_per_eV_per_atom_of_its_element": {"Ta 5d": 0.6, "Nb 4d": 0.75, "Ga 4s": 0.004, "Ga 4p": 0.14, "C 2p": 0.065}}, "structure": {"cell": {"a": 9.385, "b": 5.419, "c": 13.909, "beta": 102.99}, "sites": [["Ta", "8f", 0.0544, 0.0841, 0.9109], ["Nb", "8f", 0.1136, 0.4181, 0.0909], ["Nb", "8f", 0.219, 0.4159, 0.4091], ["Ga", "4e", 0, 0.5889, 0.25], ["Ga", "8f", 0.1638, 0.0806, 0.2497], ["C", "4c", 0.25, 0.25, 0], ["C", "8f", 0.0825, 0.2476, 0.5]], "relaxed_in": "r²SCAN", "starting_structure": "a calculated one from the Open Quantum Materials Database"}, "ground_state": {"method": "r²SCAN", "program": "our DFT code", "energy_above_hull_meV_per_atom": 4, "magnetic_order": "none"}, "notes_on_the_results": {"notes": ["Part of Ta 5d lies far down, among the s bands, which pull its lower mark down to −8.4 eV, so that isn't given as a value.", "Part of Nb 4d lies far down, among the s bands, which pull its lower mark down to −8.0 eV, so that isn't given as a value.", "Within 1.5 eV of the Fermi level the density of states, per eV and atom and averaged over about 0.1 eV, is highest (0.64) at +0.90 eV. Within 1.5 eV of the Fermi level it is lowest (0.23) at −0.90 eV."]}, "run_times": {"this_property": ["Our DFT code, r²SCAN single point with density of states (24 atoms, 192 k-points, 980-point k-mesh for the density of states): 2.9 min on 16 vCPUs (Intel Xeon)."]}}